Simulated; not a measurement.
{"title": "Selective deposition: MoO₂Cl₂ [dichlorodioxomolybdenum] on a layer of the inhibitor Hacac [acetylacetone (enol)] on bare C54-TiSi₂(001)", "layer": {"each_molecule_binds_by": "Hacac → C₅H₇O₂* + H*", "molecules_in_the_full_cell": 4, "molecules_per_nm2": 2.6, "note": "The layer is taken as given here, whether or not it would form and last at a process's temperature."}, "notation": "A star marks what is bound to the surface, and an inhibitor's group is written as its formula in square brackets.", "series": [{"series": "Selective deposition: MoO₂Cl₂ [dichlorodioxomolybdenum] on a layer of Hacac [acetylacetone (enol)] on each surface", "what_changes": "the surface"}, {"series": "Selective deposition: each precursor on a layer of Hacac [acetylacetone (enol)] on bare C54-TiSi₂(001)", "what_changes": "the precursor"}, {"series": "Selective deposition: MoO₂Cl₂ [dichlorodioxomolybdenum] on a layer of each inhibitor on bare C54-TiSi₂(001)", "what_changes": "the inhibitor"}], "method": {"slab": "The slab was cut from the bulk crystal, with 4 atomic layers. The lowest 2 are held at the bulk's places. Learned potentials proposed the layer's packing. For this record DFT relaxed all but the 48 held atoms of the slab's 156 (Ti₃₂Si₆₄C₂₀H₃₂O₈), in a periodic cell of 12.55 by 12.62 Å at 98° (1.57 nm²) that is 27.5 Å high. Those atoms and that height are the full layer's.", "dft": "Plane-wave PAW DFT, with a cutoff of 540 eV (around which the plane waves fade out), a 2×2 mesh of k-points shifted from Γ by 0.5 and 0.5 of a step, Gaussian smearing of 0.2 eV and a dipole correction. Each gas is one molecule in a box, at the same cutoff. Structures were converged on r²SCAN+rVV10's own forces, to 0.05 eV/Å, or at worst 0.1, unless a doubt says otherwise, by our optimiser, in which a learned potential only chooses the next point. Each energy is then a single point with a search for lower electronic states, magnetic ones included. The values in optB88-vdW and rev-vdW-DF2 are such single points on r²SCAN+rVV10's structures, and not those methods' own minima or saddles.", "search": "The structures were proposed by the potential PET-MAD (PET-MAD-S 1.6, learned from r²SCAN without spin), with D3(BJ) added. For binding, the whole precursor was dropped on the layer from up to 32 starts, and the lowest were briefly annealed with the layer. A reaction's own start counts as bound too, unless the potential's way in to it has a hump that would hinder it. A lower start behind such a hump is noted, or listed as a reaction if it binds by over 1.8 eV. Each search's energies count from the lowest, in DFT, of a few forms of the layer alone, among them any lower one that it had itself made. These reactions were searched, unless a note says otherwise: the sort that is fastest on the clean face and up to two others, at the roomiest places that the layer leaves, and the likeliest of a few sorts of attack on the inhibitor. For each, the precursor was lowered into the layer from up to 32 starts, held with its bonds half made, and annealed. The lowest structures were climbed to saddles, or scanned along those bonds. Where the top was low, the precursor was also drawn back out by stages, to look for a higher point on its way in. DFT then converged the best path's top and its products, but didn't follow the path between them. A saddle has a negative curvature in DFT along the reacting bonds, and may have soft unstable motions besides. Where none was reached, the top is a structure that springs held, without the springs' energy, which can lie above or below the true saddle. Where the way in has a top too, the values are for the one whose free energy at 500 K is estimated to be higher, and each rate takes whichever is higher by its own method and temperature. A second learned potential also annealed some of the best structures, and its structure is used where DFT found that clearly lower. A lower pose or path, or another reaction altogether, may exist.", "warnings": "The optimiser's points go through the program's interface for dynamics, which can warn of a trajectory's energy whenever the search jumps to an unrelated structure. A real change of electronic state at a given structure shows against its single point, and is then listed as a doubt.", "states": "All of these are r²SCAN+rVV10's, unless a key names another method. An atom's number is its place in the cell, and a bonded neighbour is any atom within about 1.3 times the sum of the covalent radii, which at a saddle can be a mere contact. Energies count from the surface before the step, with any arriving gas far away. The dipole is the whole cell's, and is positive where its positive end is on top. The room above a site is the mean distance to the inhibitors' nearest heavy atom from points 1.5, 3 and 4.5 Å above it, each counted up to 6 Å. Positions are those of the precursor and the atoms that hold it, with the vacuum along +z.", "rates": "Rates are by transition-state theory, from each named method's energies on r²SCAN+rVV10's structures, with a value for each temperature. The spread is the range of the methods' logarithms. rev-vdW-DF2 and optB88-vdW are close kin, so their agreement shows little. Gases are ideal, with their translation, rigid rotation, symmetry number and spin. Vibrations from the clean face are r²SCAN+rVV10's harmonic ones for the same sort of state without the inhibitor, so they leave out any entropy that crowding takes. Estimated vibrations come from a rule of ours, which turns a gas's rigid motions into soft vibrations and is fitted to calculated ones, so their prefactors are only typical ones. On 919 calculated states, most of them outside that fit, it misses the free energy's thermal part by 12% on average (about 13-fold in a rate at 280 °C), and by far more with bulky ligands, so it's shifted to match a like calculated state where there is one. Every site is taken to cover 0.2 nm², to match the calculated one, to ignore its neighbours and to trap each molecule that strikes it while it's empty. Desorption follows from that by detailed balance. “At once” marks a constant over kT/h, about 10¹³ s⁻¹, where this theory fails and no spread is given. A reaction's rate is how fast an unreacted site is converted for good, if that were its only reaction. A product can fall back until its by-product leaves, or until a further step uses it up, which is assumed to take a second. Only the time that a site spends unreacted is counted, so a rate can exceed that step's. The rate includes the wait for a molecule, so it can't exceed the collisions, and methods that all reach that limit may still differ on the barrier. Tunnelling, other conformers and a weakly bound molecule's free gliding are left out, so the spread isn't the whole error. These are single steps on an ideal face, and not rates of growth. An unbonded top on the way in has a loose molecule's estimate, plus 0.14 eV at 500 K, which is the mean excess of six such tops' own vibrations on oxides."}, "known_errors": ["This method's transition states missed our check against measurements: r²SCAN+rVV10 put 18 of 19, mostly of small molecules on silicon and metals, lower against the gas than experiments do, and was off by 0.38 eV on average (76% of their mean size, or 3.7 decades in a rate at 250 °C), and rev-vdW-DF2 by 0.30 eV (59%). A second check judged r²SCAN+rVV10's mean errors by pass marks that we fixed beforehand. Its measurements are mostly of small molecules, and its desorptions mostly of weakly bound ones, near 200 K. The 55 free-energy barriers to desorption from metals were 22% off, mostly too high, which passes, but is no better than guessing one value for all (rev-vdW-DF2 was 30% off, mostly too low, and misses). Without Au and Ag r²SCAN+rVV10's error is 32%, which would miss. The 31 on bare oxides and graphite were 18% off, which passes (rev-vdW-DF2 was 29% off, and misses). The 20 prefactors of desorption were 1.5 decades off, mostly too high, which only just passes, but is no better than guessing one value for all. The 16 free-energy barriers to a first reaction on metals were 26% off, mostly too low, which misses (rev-vdW-DF2 was 26% off, mostly too low, and misses). The 14 free-energy barriers to a layer's decomposition on metals were 51% off, mostly too high, which misses, and is no better than guessing one value for all (rev-vdW-DF2 was 50% off, and misses). The worst was four times too high, in a perfect layer that left its fragments no free site, and 3 more layers gave no value. The 10 chances that a precursor reacts at a collision were 4.2 decades off, too high in 8, which misses, and is no better than guessing one value for all (rev-vdW-DF2 was 4.0 decades off, too high in 8, and misses). About half of those references are our estimates from the dose that saturates a face, whereas the calculation is for its best site. The 12 chances that H₂ or CH₄ reacts at a collision with a metal were 1.6 decades off, too high in 12, which passes (rev-vdW-DF2 was 1.0 decades off, too high in 10, and passes). The 43 full layers' densities were 27% off, which misses. On metals the outcome was right for 42 of 43 molecules that react on heating, and 18 of 27 that leave whole, which misses. Another 5 of its slowest cases hadn't ended. No rate was checked for a precursor of Mo, Ru or Hf, on a native oxide, or for any precursor on a layer.", "The layer is one packing in a small periodic cell, on an ideal slab, and a missing molecule repeats in every cell. A real layer has a range of gaps, and boundaries and dirt, and can spread aside to make room. A co-reactant can also change it, as by hydrolysing a silane's remaining ligands. So these numbers don't say whether a real film grows. No barrier in a layer has been checked against a measurement.", "Forty cases on layers were searched again, from another seed and with twice the effort. In r²SCAN+rVV10, 76 bound states moved by 0.06 eV on average (5% of the binding), and three were lower by 0.2 to 0.9 eV. 126 reactions' tops moved by 0.15 eV (13% of their mean distance from the gas's level): 12 were lower by 0.2 to 1.3 eV, and 14 higher by 0.2 to 1.0. So the fastest rate at 250 °C moved over a hundredfold on 17 of 75 faces. Both searches share their potentials and their rules for sites, and can miss the same path.", "Outside the rates, energies are electronic ones, extrapolated to no smearing, with no zero-point, thermal or entropy terms and no spin–orbit coupling. They hold for this slab and coverage, and the slab's size wasn't varied for this case.", "These are calculated steps on ideal slabs, and no forecast of whether or where a film grows, even where the methods agree. A rule that we built on such steps called 22 of 50 published cases of selective deposition rightly (44%), where always saying “no selectivity” gets 25.", "The TiSi₂(001) slab isn't in its lowest form. The values here count from the slab as it was prepared, unless they say otherwise. We didn't test whether a state has taken a lower form."], "on_the_full_layer": {"the_layer_alone": {"room_above_the_roomiest_site_Å": 2.6, "work_function_eV": 2.82, "dipole_e_Å": 0.92}, "binding": {"doubts": ["Some of these results are doubtful; see the notes after them."], "value": {"quantity": "adsorption energy of the whole precursor, which is negative where it binds", "eV": {"r²SCAN+rVV10": -0.95, "optB88-vdW": -0.99, "rev-vdW-DF2": -0.77}, "agreement": "The slab's 3 methods with dispersion agree on the sign, and span 0.22 eV, or 23% of r²SCAN+rVV10's value."}, "held_by": "the charge that it has traded with the surface, with no bond or hydrogen bond, going by distances", "shortest_distances_Å": {"its Mo to an inhibitor's H": 2.82}, "height_of_its_Mo_above_the_undisturbed_layer's_highest_heavy_atom_Å": 0.8, "bader_charge_of_the_bound_molecule_e": -0.66, "notes_on_the_results": {"doubts": ["The bound precursor is partly or wholly an ion, with no bond to the face or the layer. Such ions repel, so this binding holds only for about one to a cell, and doesn't show that they would fill the sites. No hybrid checked that transfer of charge, which semilocal functionals tend to overstate."]}}, "reactions": [{"sort": "scission of its Mo–Cl bond", "equation": "MoO₂Cl₂ → MoO₂Cl* + Cl*"}], "not_searched": ["No further reaction was searched, since in the learned potential the precursor reacts freely with the face itself."], "rates": {"celsius": [250, 400, 550], "gas_pressure_Pa": 10, "log10_collisions_with_a_site_per_second": [4.2, 4.2, 4.1], "the_whole_molecule": {"vibrations": "estimated", "entropy_of_adsorption_J_per_mol_K_at_400_C_and_1_bar": -163, "desorption": {"log10_prefactor_per_second_at_400_C": 16.4, "arrhenius_activation_energy_eV_at_400_C": {"r²SCAN+rVV10": 0.92, "rev-vdW-DF2": 0.73, "optB88-vdW": 0.95}, "log10_rate_constant_per_second": {"r²SCAN+rVV10": [7.6, 9.6, 10.8], "rev-vdW-DF2": [9.3, 10.9, 11.9], "optB88-vdW": [7.2, 9.3, 10.6], "spread": [2.1, 1.6, 1.3]}}, "log10_share_of_sites_taken_if_it_did_not_react": {"r²SCAN+rVV10": [-3.4, -5.4, -6.7], "rev-vdW-DF2": [-5.1, -6.8, -7.8], "optB88-vdW": [-3.0, -5.1, -6.5], "spread": [2.1, 1.7, 1.3]}}, "reactions": [{"equation": "MoO₂Cl₂ → MoO₂Cl* + Cl*"}]}}, "on_the_layer_with_one_molecule_missing": {"the_layer_alone": {"room_above_the_roomiest_site_Å": 4.1, "work_function_eV": 2.79, "dipole_e_Å": 0.94}, "binding": {"value": {"quantity": "adsorption energy of the whole precursor, which is negative where it binds", "eV": {"r²SCAN+rVV10": -4.23, "optB88-vdW": -4.12, "rev-vdW-DF2": -3.98}, "agreement": "The slab's 3 methods with dispersion agree on the sign, and span 0.25 eV, or 6% of r²SCAN+rVV10's value."}, "held_by": "bonding of its O to the face's Ti, bonding of its Cl to the face's Ti and bonding of its Mo to the face's Si", "shortest_distances_Å": {"its Mo to the face's Si": 2.6, "its Cl to the face's Ti": 2.37, "its O to the face's Ti": 1.81}, "height_of_its_Mo_above_the_undisturbed_layer's_highest_heavy_atom_Å": -1.7, "bader_charge_of_the_bound_molecule_e": -1.38}, "reactions": [{"sort": "scission of its Mo–Cl bond", "equation": "MoO₂Cl₂ → MoO₂Cl* + Cl*", "outcome": "Its products didn't keep their bonds as DFT relaxed them."}], "not_searched": ["No further reaction was searched, since in the learned potential the precursor reacts freely with the face itself."], "note_on_the_rates": "The bound precursor hardly leaves at these temperatures, so its metal is taken up however slowly it then reacts.", "rates": {"celsius": [250, 400, 550], "gas_pressure_Pa": 10, "log10_collisions_with_a_site_per_second": [4.2, 4.2, 4.1], "the_whole_molecule": {"vibrations": "estimated", "entropy_of_adsorption_J_per_mol_K_at_400_C_and_1_bar": -216, "desorption": {"log10_prefactor_per_second_at_400_C": 19.2, "arrhenius_activation_energy_eV_at_400_C": {"r²SCAN+rVV10": 4.16, "rev-vdW-DF2": 3.91, "optB88-vdW": 4.05}, "log10_rate_constant_per_second": {"r²SCAN+rVV10": [-20.8, -11.9, -6.2], "rev-vdW-DF2": [-18.5, -10.0, -4.7], "optB88-vdW": [-19.8, -11.1, -5.6], "spread": [2.3, 1.9, 1.5]}}, "log10_share_of_sites_taken_if_it_did_not_react": {"r²SCAN+rVV10": [0.0, 0.0, 0.0], "rev-vdW-DF2": [0.0, 0.0, 0.0], "optB88-vdW": [0.0, 0.0, 0.0], "spread": [0.0, 0.0, 0.0]}}}, "notes_on_the_results": {"doubts": ["No reaction with lasting products was found, which doesn't show that there is none."]}}, "notes_on_the_results": {"doubts": ["This four-layer slab takes a slight (2×1) distortion, which is calculated and not a measured one."]}, "run_times": ["annealing of the layer with the learned potential PET-MAD and D3(BJ), 2 runs (141 to 156 atoms): 748 to 833 s each on 16 vCPUs (AMD EPYC).", "search for the precursor's poses on the layer with the learned potential PET-MAD and D3(BJ), 2 runs (146 to 161 atoms): 1,112 to 1,573 s each on 16 vCPUs (AMD EPYC).", "search for the precursor's reaction in the layer with the learned potential PET-MAD and D3(BJ), 2 runs (146 to 161 atoms): 2,220 to 3,025 s each on 16 vCPUs (AMD EPYC, Intel Xeon).", "r²SCAN+rVV10 relaxation of a molecule in the DFT code, with the learned potential PET-MAD choosing the steps (5 atoms): 22 s on 8 vCPUs (AMD EPYC).", "r²SCAN+rVV10 single point of a molecule in the DFT code, with a search for lower electronic states (5 atoms): 33 s on 8 vCPUs (AMD EPYC).", "r²SCAN+rVV10 relaxation, with the learned potential PET-MAD choosing the steps, 14 runs (141 to 161 atoms): 43 to 1,276 s each on 16 vCPUs (AMD EPYC, Intel Xeon).", "anneals by molecular dynamics, and relaxations with a learned potential, and not DFT, 5 runs (146 to 161 atoms): 160 to 210 s each on one shared H100.", "r²SCAN+rVV10 single point, with a search for lower electronic states, 11 runs (141 to 161 atoms): 588 to 1,749 s each on 16 vCPUs (AMD EPYC, Intel Xeon).", "r²SCAN+rVV10 search for a saddle in the DFT code, with the learned potential PET-MAD choosing the steps, 3 runs (146 to 161 atoms): 1,411 to 5,744 s each on 16 vCPUs (Intel Xeon).", "r²SCAN+rVV10 held relaxation, with the learned potential PET-MAD choosing the steps, 2 runs (161 atoms): 592 to 1,118 s each on 16 vCPUs (AMD EPYC, Intel Xeon).", "rev-vdW-DF2 single point, with a search for lower electronic states, 9 runs (141 to 161 atoms): 307 to 1,540 s each on 16 vCPUs (AMD EPYC, Intel Xeon).", "optB88-vdW single point, with a search for lower electronic states, 9 runs (141 to 161 atoms): 279 to 972 s each on 16 vCPUs (AMD EPYC, Intel Xeon).", "rev-vdW-DF2 single point of a molecule in the DFT code, with a search for lower electronic states (5 atoms): 16 s on 8 vCPUs (AMD EPYC).", "optB88-vdW single point of a molecule in the DFT code, with a search for lower electronic states (5 atoms): 15 s on 8 vCPUs (AMD EPYC)."]}